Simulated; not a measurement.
{"formula": "Ir5Ga", "space_group": "Cmmm", "property": "plasma frequency and Fermi velocity", "method": {"name": "r²SCAN", "program": "The DFT code and BoltzTraP2 26.3.1", "known_error": "In our tests on 28 metals, its plasma frequencies missed the measured ones by 13% in the median and were mostly too high, most of all in the magnets Fe and FeSn, at 1.7 and 2.6 times the measured."}, "notes": ["BoltzTraP2 interpolated the bands from 2621 irreducible k-points. The sums over the Fermi surface are at 300 K, without spin–orbit coupling. The plasma frequency is Drude's, unscreened. All electrons are taken to have one mean free path λ, which isn't calculated. Correlations that make electrons heavier are left out."], "values": {"plasma_frequency_eV": 4.17, "rms_fermi_velocity_1e5_m_per_s": 3.45, "resistivity_times_mean_free_path_1e-16_ohm_m2": 10.8, "lowest_plasma_frequency_eV": 3.26, "highest_plasma_frequency_eV": 4.59, "resistivity_times_mean_free_path_along_best_axis_1e-16_ohm_m2": 8.81, "resistivity_times_mean_free_path_along_worst_axis_1e-16_ohm_m2": 17.6}, "structure": {"cell": {"a": 3.859, "b": 11.616, "c": 3.809}, "sites": [["Ir", "2a", 0, 0, 0], ["Ir", "4i", 0, 0.334, 0], ["Ir", "4j", 0, 0.1714, 0.5], ["Ga", "2c", 0.5, 0, 0.5]], "relaxed_in": "r²SCAN", "starting_structure": "a calculated one from the Alexandria database"}, "ground_state": {"method": "r²SCAN", "program": "dft", "energy_above_hull_meV_per_atom": 81, "magnetic_order": "none"}, "notes_on_the_results": {"notes": ["The plasma frequency is 4.59 eV along a, 4.53 along c and 3.26 along b, with a root mean square of 4.17. On their own k-mesh, these sums have 0.80 states per eV and atom at the Fermi level.", "The resistivity times λ is 8.81 × 10⁻¹⁶ Ω m² along c, 9.20 along a and 17.6 along b, with a harmonic mean of 10.8."]}, "run_times": {"this_property": ["r²SCAN single point with band energies, 4 runs (6 atoms, 540 k-points): from 11 s (bands at 156 k-points) to 21 s (bands at 320 k-points) on 4 vCPUs (AMD EPYC), summing to 66 s.", "r²SCAN single point with band energies, 4 runs (6 atoms, 540 k-points): from 8 s (bands at 375 k-points) to 14 s (bands at 1,311 k-points) on 16 vCPUs, summing to 47 s.", "BoltzTraP2, band interpolation and Boltzmann transport, 4 runs (6 atoms, 7 bands): from 5 s (156 irreducible k-points) to 41 s (2,621 irreducible k-points) on 4 vCPUs, summing to 60 s.", "Together these used 21 vCPU-minutes."]}}